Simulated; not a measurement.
{"formula": "C13H16ClNOS", "space_group": "P-1", "property": "effective masses", "method": {"name": "r²SCAN+rVV10 without spin–orbit coupling or phonons, as the bare bands' conductivity masses, averaged over each edge's carriers at 300 K", "program": "The DFT code and BoltzTraP2 26.3.1"}, "notes": ["A carrier's mass is the harmonic mean over directions.", "The distance to the next band is the least at one k-point, among the states within 0.1 eV of the edge.", "A density-of-states mass gives the effective density of states at 300 K, and can lie under the conductivity mass where a band isn't parabolic.", "Values are capped at 50 mₑ. A heavier mass is only rough, and the interpolation's noise can make it far too light.", "Coordinates of k are in the reciprocal axes of the conventional cell.", "The remaining notes are on the crystal's structure and ground state.", "In a crystal of molecules, the gap in r²SCAN+rVV10 was typically 35 to 45% narrower than by G₀W₀ in our tests."], "structure": {"cell": {"a": 6.824, "b": 9.069, "c": 10.918, "alpha": 74.43, "beta": 75.54, "gamma": 88.06}, "sites": [["C", "2i", 0.0058, 0.1287, 0.1327], ["C", "2i", 0.0358, 0.7311, 0.945], ["C", "2i", 0.0858, 0.3285, 0.9289], ["C", "2i", 0.1693, 0.0473, 0.0835], ["C", "2i", 0.2289, 0.1021, 0.4019], ["C", "2i", 0.251, 0.2482, 0.8798], ["C", "2i", 0.2897, 0.5445, 0.6059], ["C", "2i", 0.2913, 0.1074, 0.9579], ["C", "2i", 0.3816, 0.3042, 0.742], ["C", "2i", 0.3767, 0.4972, 0.1714], ["C", "2i", 0.4374, 0.1435, 0.3061], ["C", "2i", 0.469, 0.7181, 0.6798], ["C", "2i", 0.496, 0.5674, 0.7363], ["H", "2i", 0.0503, 0.437, 0.8686], ["H", "2i", 0.0886, 0.9182, 0.7689], ["H", "2i", 0.1254, 0.1952, 0.381], ["H", "2i", 0.143, 0.1374, 0.5749], ["H", "2i", 0.1647, 0.668, 0.908], ["H", "2i", 0.1681, -0.0009, 0.3882], ["H", "2i", 0.1933, 0.4849, 0.5679], ["H", "2i", 0.1979, 0.9363, 0.1437], ["H", "2i", 0.3198, 0.2608, 0.6748], ["H", "2i", 0.253, 0.5601, 0.2175], ["H", "2i", 0.312, 0.4054, 0.1449], ["H", "2i", 0.418, 0.0438, 0.9186], ["H", "2i", 0.4212, 0.1627, 0.2058], ["H", "2i", 0.4647, 0.9534, 0.6745], ["H", "2i", 0.4642, 0.5771, 0.0819], ["H", "2i", 0.5372, 0.2667, 0.735], ["O", "2i", 0.2463, 0.0756, 0.5329], ["N", "2i", 0.3905, 0.4718, 0.6927], ["S", "2i", 0.3174, 0.7354, 0.5719], ["Cl", "2i", 0.0689, 0.7139, 0.368]], "relaxed_in": "r²SCAN+rVV10", "starting_structure": "a measured one from the Crystallography Open Database"}, "values": {"electron_mass_mₑ": 15, "electron_masses_by_direction_mₑ": {"at 7° from b": 6.2, "at 9° from the normal to the ab plane": 34, "at 10° from a": "over 50"}, "electron_density_of_states_mass_mₑ": 10, "effective_density_of_conduction_states_at_300_K_per_cm3": 8.4e+20, "conduction_bottom_at": "zone-boundary point k = (0.5, 0, 0.5)", "distance_to_the_next_conduction_band_eV": 0.0, "hole_mass_mₑ": 7.3, "hole_masses_by_direction_mₑ": {"at 17° from b": 3.0, "at 19° from a": 19, "normal to the ab plane": 48}, "hole_density_of_states_mass_mₑ": 11, "effective_density_of_valence_states_at_300_K_per_cm3": 9e+20, "valence_top_at": "zone-boundary point k = (0.5, 0, 0.5)", "distance_to_the_next_valence_band_eV": 0.0}, "ground_state": {"method": "r²SCAN+rVV10", "program": "dft", "energy_above_hull_meV_per_atom": 170, "magnetic_order": "none"}, "notes_on_the_results": {"notes": ["Electrons, whose edge lies at the zone-boundary point k = (0.5, 0, 0.5): 6.21 mₑ at 7° from b, 34.3 at 9° from the normal to the ab plane and 66 at 10° from a, with a harmonic mean of 14.6. Their density-of-states mass, with all bands and valleys, is 10.4 mₑ. At the edge's own wavevector, the next band lies 0.08 eV higher. Among the states within 0.1 eV of the edge, that vertical distance falls to zero.", "The remaining notes are on the crystal's structure and ground state.", "Its volume ends 6% smaller than in the measured structure from which it began. The calculation leaves out thermal and zero-point expansion."], "on_the_method": {"known_error": "We have no test on crystals of molecules or on bands as narrow as its electrons' and holes', whose masses depend strongly on the functional, and whose real carriers often hop as small polarons."}}, "run_times": {"this_property": ["r²SCAN+rVV10 single point with band energies, 6 runs (66 atoms, 16 k-points): from 12 s (bands at 2 k-points) to 86 s (bands at 290 k-points) on 16 vCPUs, summing to 5.2 min.", "BoltzTraP2, band interpolation and Boltzmann transport (66 atoms, 10 bands, 347 irreducible k-points): 4 s on 4 vCPUs (AMD EPYC).", "Together these used 83 vCPU-minutes."]}}